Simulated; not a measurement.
{"formula": "Pb4(CO3)Cl6·H2O", "space_group": "P2_1/m", "property": "dielectric response", "method": {"name": "r²SCAN perturbation theory for the field, and r²SCAN+rVV10 finite displacements for the vibrations, at 0 K", "program": "dft", "known_error": "In our tests of r²SCAN on salts of Pb or Bi, without spin–orbit coupling, the static permittivity was typically 17% from the measured one and up to 68% (12 crystals), and no electronic permittivity under 10 was compared with a measurement, but no tested crystal was molecular or hydrogen-bonded."}, "notes": ["Harmonic stretches of bonds to H lie several per cent above the real ones.", "Any group that turns in the real crystal, and would add to the static permittivity, is held here in one orientation.", "The indices and the reflectance, at normal incidence, hold well below the gap and above the vibrations, and the polarisability is by Clausius and Mossotti's relation. A single permittivity is a mean over directions, and the single index and the reflectance follow from the mean electronic permittivity. The principal indices are listed lowest first, and the birefringence is their spread.", "Tensors have x along a and y in the plane of a and b, and a Born tensor is that of the atom at its site's listed position, with a row for each direction of the field. An element's sites are numbered in the structure's order.", "The listed frequencies are harmonic, at Γ and transverse, with each degenerate set given once. Stability away from Γ wasn't calculated.", "The remaining notes are on the crystal's structure and ground state.", "The gap in r²SCAN+rVV10 is typically 20 to 30% too narrow, by our tests.", "With spin–orbit coupling a gap in r²SCAN+rVV10 is usually too narrow, so it needn't be nearer the real one than the gap without."], "caution": "Some of these results are doubtful; see the notes after them.", "structure": {"cell": {"a": 4.176, "b": 9.162, "c": 16.496, "beta": 91.68}, "sites": [["Pb", "2e", 0.2406, 0.25, 0.4631], ["Pb", "2e", 0.2498, 0.25, 0.9856], ["Pb", "4f", 0.3065, 0.5119, 0.7675], ["H", "4f", 0.258, 0.6667, 0.3976], ["C", "2e", 0.9097, 0.25, 0.7446], ["O", "2e", 0.173, 0.25, 0.7883], ["O", "2e", 0.7466, 0.25, 0.5655], ["O", "4f", 0.2094, 0.6273, 0.2788], ["Cl", "2e", 0.2143, 0.25, 0.2821], ["Cl", "2e", 0.7576, 0.25, 0.1043], ["Cl", "4f", 0.2606, 0.5495, 0.0863], ["Cl", "4f", 0.2666, 0.5296, 0.5869]], "relaxed_in": "r²SCAN+rVV10", "starting_structure": "a measured one from the Crystallography Open Database"}, "values": {"static_permittivity": 30.2, "electronic_permittivity": 4.4, "ionic_permittivity": 25.8, "refractive_index": 2.1, "principal_refractive_indices": [2.052, 2.111, 2.13], "birefringence": 0.078, "reflectance_below_the_gap": 0.126, "electronic_polarisability_Å3_per_formula_unit": 40.0, "static_permittivity_tensor": [[35.7, 0, 2.0], [0, 32.7, 0], [2.0, 0, 22.3]], "electronic_permittivity_tensor": [[4.44, 0, 0.15], [0, 4.46, 0], [0.15, 0, 4.31]], "born_charges_e": [{"site": "Pb1", "mean": 3.54, "tensor": [[3.89, 0, 0.11], [0, 3.31, 0], [0.05, 0, 3.42]]}, {"site": "Pb2", "mean": 3.57, "tensor": [[4.42, 0, 0.1], [0, 3.41, 0], [0.08, 0, 2.88]]}, {"site": "Pb3", "mean": 3.64, "tensor": [[3.53, 0.11, 0.09], [0.08, 3.85, -0.2], [0.23, -0.01, 3.53]]}, {"site": "H", "mean": 0.61, "tensor": [[0.41, -0.03, 0.1], [-0.04, 0.58, 0.04], [0.03, 0.28, 0.85]]}, {"site": "C", "mean": 2.3, "tensor": [[1.86, 0, 1.48], [0, 4.04, 0], [1.2, 0, 1.0]]}, {"site": "O1", "mean": -1.91, "tensor": [[-1.91, 0, -0.75], [0, -2.81, 0], [-0.71, 0, -1.0]]}, {"site": "O2", "mean": -1.42, "tensor": [[-1.53, 0, -0.16], [0, -1.07, 0], [-0.05, 0, -1.65]]}, {"site": "O3", "mean": -2.0, "tensor": [[-1.96, 0.6, -0.32], [0.69, -2.86, 0.36], [-0.27, 0.07, -1.19]]}, {"site": "Cl1", "mean": -1.82, "tensor": [[-1.82, 0, 0.01], [0, -1.91, 0], [0, 0, -1.73]]}, {"site": "Cl2", "mean": -1.81, "tensor": [[-1.9, 0, 0.06], [0, -1.33, 0], [0.06, 0, -2.2]]}, {"site": "Cl3", "mean": -1.77, "tensor": [[-1.95, 0, -0.22], [0.05, -1.74, 0.33], [-0.27, 0.41, -1.6]]}, {"site": "Cl4", "mean": -1.71, "tensor": [[-1.54, 0.02, -0.09], [-0.01, -1.65, 0.09], [-0.04, -0.06, -1.95]]}], "infrared_active_frequencies_cm-1": [25, 27, 29, 33, 42, 52, 62, 72, 75, 82, 84, 89, 96, 99, 110, 115, 121, 124, 126, 136, 139, 149, 159, 163, 165, 177, 179, 182, 185, 202, 212, 218, 226, 246, 260, 301, 367, 591, 672, 692, 716, 841, 1070, 1368, 1452, 1616, 3559, 3586], "permittivity_that_each_adds": [0.19, 0.07, 3.52, 0.29, 0.09, 0.65, 1.35, 6.36, 4.2, 0.64, 0.39, 2.01, 3.47, 0.07, 0.88, 0.09, 0.03, 0.27, 0.05, 0.11, 0.16, 0.12, 0.09, 0.11, 0.02, 0.07, 0.02, 0.06, 0.01, 0.0, 0.02, 0.0, 0.01, 0.03, 0.07, 0.01, 0.11, 0.0, 0.0, 0.05, 0.01, 0.0, 0.0, 0.04, 0.06, 0.01, 0.0, 0.0], "other_optical_frequencies_cm-1": [12, 27, 32, 32, 39, 40, 43, 46, 47, 64, 72, 100, 108, 110, 115, 118, 124, 125, 140, 140, 141, 142, 145, 147, 154, 160, 163, 171, 174, 174, 175, 182, 195, 209, 215, 230, 245, 263, 302, 383, 591, 673, 691, 716, 842, 1070, 1373, 1453, 1621, 3555, 3586], "highest_polar_longitudinal_frequency_cm-1": 3589}, "ground_state": {"method": "r²SCAN+rVV10", "program": "dft", "energy_above_hull_meV_per_atom": 0, "magnetic_order": "none"}, "notes_on_the_results": {"notes": ["Of the 25.8 that the ions add to the mean permittivity, 6.36 comes from the vibration at 72 cm⁻¹ (kinetic energy 61% Cl and 33% Pb), 4.20 from that at 75 cm⁻¹ (42% Cl, 38% Pb and 16% O) and 3.51 from that at 29 cm⁻¹ (87% Pb). The lowest vibration that adds 0.1 or more is at 25 cm⁻¹ (87% Pb and 12% Cl), and adds 0.19. The polar vibrations' mean frequency, weighted by what each adds and taken over inverse squares, is 55 cm⁻¹.", "The lowest optical vibration's kinetic energy is 81% Pb and 11% Cl, and the highest one's 93% H.", "The lowest frequency is too near zero to tell whether the crystal would distort, since for such a vibration a real one under 20 cm⁻¹ can't be told from an imaginary one.", "The structure's symmetry forbids piezoelectricity."]}, "run_times": {"this_property": ["r²SCAN+rVV10 finite-difference Γ-point phonons with their ground state (34 atoms, 16 k-points): 7.1 min on 16 vCPUs (Intel Xeon).", "r²SCAN DFPT permittivity and Born charges with their ground state (34 atoms, 16 k-points, further k-points of its own for the field's response): 37 s on 16 vCPUs (AMD EPYC).", "Together these used 2.1 vCPU-hours."]}}